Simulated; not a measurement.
{"material": "Pm-3m Ba₃SnO(110) on Fd-3m LaRu₂(110)", "family": "joints between two conductors", "design": {"substrate": "LaRu2", "film": "Ba3SnO", "fit": 1}, "method": "One abrupt interface between two stoichiometric slabs in vacuum, at 0 K, with the film strained to the substrate. Indices are on the axes of each space group's standard setting. Each crystal was relaxed beforehand in r²SCAN+rVV10 in VASP. The learned potential PET-MAD ranked its faces and endings, and with D3 chose the arrangement, and but for magnetic metals and some other magnets set the film's thinning and inner displacements and each slab's far face, which DFT holds as they are. r²SCAN+rVV10 in our DFT code (PAW, 480 eV, dipole correction) relaxed up to 6 Å on each side of the interface, and the same atoms of each slab alone, for up to three pairs of endings. The values are those of the pair with the highest work of separation less the cost of its two cuts, which is the potential's less what the bare slabs gain in DFT.", "check_against_measurements": {"summary": "The works were compared with published values for 30 pairs. The 6 pairs of solid elements, whose values rest on estimated surface energies, were 0.27 J/m² off (root mean square), but the 24 of a metal on a carbide, nitride or boride, mostly measured as liquid drops and then raised by 28% (the median by which the solid metals' calculated surface energies exceed their liquids' measured surface tensions), were 1.3 J/m² too high on average, and their differences hardly beat predicting none (1.15 against 1.26 J/m²). The work functions of 41 faces, nearly all of elements, were 0.31 eV off, and 0.11 eV too low on average. Works between other compounds, and the distance, are unchecked. About a fifth of the library was added after this comparison: most of its magnets, ordered alloys and semimetals, every crystal of over 24 atoms, and those with Pr, Nd or a noble gas.", "properties": {"work of separation": {"bar": "missed, with an error in a change of 1.18 J/m², against a bar of 0.45 and 1.44 for predicting no change", "least_change_taken_as_resolved": "1.45 J/m²"}, "contact potential": {"bar": "missed, with an error in a change of 0.41 eV, against a bar of 0.30 and 0.82 for predicting no change", "least_change_taken_as_resolved": "0.45 eV"}}}, "warnings": ["Nothing tests how far the two crystals would react in time, or whether this interface could be grown. Other faces, endings or oxygen contents can give very different values."], "caution": "Some of these results are doubtful; see the notes after them.", "substrate": {"formula": "LaRu2", "space_group": "Fd-3m", "lattice_lengths_A": [7.657, 7.657, 7.657], "face": "(110)", "cells_in_the_ending": 1, "outer_planes_before_relaxing": "Ru, La₂Ru₂ at 1.4 Å, Ru₂ at 2.7 Å (the cut goes through a plane of Ru₂, and leaves it partly filled, with Ru)", "on_the_relaxed_bare_face": "each element's outermost atom lies at a depth of 0.0 Å for Ru and 0.7 Å for La", "bare_work_function_eV": 3.29}, "film": {"formula": "Ba3SnO", "space_group": "Pm-3m", "lattice_lengths_A": [5.438, 5.438, 5.438], "face": "(110)", "cells_in_the_ending": 1, "outer_planes_before_relaxing": "Ba, BaSnO at 1.9 Å (the cut goes through a plane of Ba₂, and leaves it partly filled, with Ba)", "on_the_relaxed_bare_face": "each element's outermost atom lies at a depth of 0.0 Å for Ba, 1.5 Å for O and 1.7 Å for Sn", "note": "The lattice lengths are the unstrained crystal's, and the bare levels the strained film's.", "bare_work_function_eV": 1.76}, "fit": "1 cell of Ba₃SnO(110) on 1 of LaRu₂(110), with [001] along [1-10], in 41.5 Å² and 45 atoms; the film is strained by −0.4% and −0.4% in the plane and +0.4% along its normal", "values": {"work_of_separation_J_per_m2": 1.49, "shortest_distance_across_A": 2.86, "contact_potential_eV": -1.53}, "standard_errors": {"contact_potential_eV": 0.08}, "definitions": {"work_of_separation_J_per_m2": "The energy to part the interface into two relaxed slabs, with the film still strained.", "shortest_distance_across_A": "The shortest distance between an atom of the substrate and one of the film.", "contact_potential_eV": "The film's work function less the substrate's, on the bare faces that join.", "standard_errors": "Rough allowances for tied endings, a field in a slab, charge in r²SCAN's bands or a semimetal's gap on the k-mesh. They aren't statistical, and leave out the method's own error."}, "search": ["the learned potential PET-MAD, with D3's dispersion, relaxed 32 placings of 3 pairs of endings, and has a work of separation of 1.48 J/m² for this one", "LaRu₂ ends, before relaxing and in one cell of its face, in Ru, La₂Ru₂ at 1.4 Å, Ru₂ at 2.7 Å (the cut goes through a plane of Ru₂, and leaves it partly filled, with Ru)", "Ba₃SnO ends, before relaxing and in one cell of its face, in Ba, BaSnO at 1.9 Å (the cut goes through a plane of Ba₂, and leaves it partly filled, with Ba)"], "other_endings": ["in the same DFT with LaRu₂ ending in Ru₂, La₂Ru₂ at 1.4 Å, Ru₂ at 2.7 Å, which ranks 0.05 J/m² behind: contact potential −1.89 eV and work of separation 1.49 J/m², with a bare work function of 3.66 eV for LaRu₂ and Sn–Ru nearest across (its joined cell's furthest atom, of Ba, moved 0.64 Å; less sure, for a slab that may have changed form)", "in the same DFT with LaRu₂ ending in La₂Ru₂, Ru₂ at 1.4 Å, La₂Ru₂ at 2.7 Å, which ranks 0.22 J/m² behind: contact potential −1.00 eV and work of separation 1.32 J/m², with a bare work function of 2.76 eV for LaRu₂ and Ba–Ru nearest across (its joined cell's furthest atom, of La, moved 0.66 Å; less sure, for a slab that may have changed form)"], "bonding": "shortest distance across 2.86 Å (Sn–Ru, the film's atom first); contacts within 1.17 times their covalent radii and 0.7 Å of both atoms' shortest: Sn–Ru 2.4 per nm² at 2.86 Å, Ba–Ru 9.6 per nm² at 3.03–3.42 Å, Sn–La 2.4 per nm² at 3.55 Å, Ba–La 7.2 per nm² at 3.56–3.78 Å", "structure": {"cell_A": [[5.415, 0.0, 0.0], [0.0, 7.657, 0.0], [0.0, 0.0, 38.4]], "symbols": "Ru La La Ru Ru Ru Ru La La Ru Ru Ru Ru La La Ru Ru Ru Ru La La Ru Ru Ru Ru La La Ru Ru Ru Ba Ba Sn O Ba Ba Ba Sn O Ba Ba Ba Sn O Ba", "substrate_atoms": 30, "positions_from_the_learned_potential_A": [[2.75, 6.22, 6.9], [2.73, 2.18, 7.64], [0.03, 7.41, 7.54], [1.26, 4.63, 7.98], [4.23, 4.62, 7.99], [0.03, 2.73, 9.32], [2.74, 6.8, 9.22], [0.02, 5.79, 10.61], [2.73, 3.8, 10.64], [4.09, 0.9, 10.42], [1.37, 0.89, 10.43], [2.71, 6.72, 11.99], [0.01, 2.89, 11.92], [2.71, 1.91, 13.26], [0.0, 0.0, 13.26], [1.35, 4.79, 13.26], [4.06, 4.79, 13.26], [5.38, 2.86, 14.67], [2.69, 6.79, 14.58], [5.37, 5.75, 15.95], [2.67, 3.74, 15.85], [4.15, 0.82, 16.06], [1.25, 0.8, 16.12], [2.66, 6.65, 17.29], [0.0, 2.85, 17.3], [2.74, 1.74, 18.62], [0.01, 6.88, 19.56], [1.46, 4.66, 18.49], [4.0, 4.61, 18.52], [2.73, 6.88, 19.93], [0.03, 2.22, 31.5], [2.74, 4.79, 30.18], [2.74, 0.9, 29.83], [0.02, 4.28, 30.06], [0.03, 6.68, 28.27], [0.03, 2.92, 27.87], [2.74, 0.8, 26.15], [2.74, 4.63, 26.15], [0.03, 0.8, 26.15], [0.03, 2.87, 24.34], [0.04, 6.64, 24.09], [2.74, 4.84, 22.12], [2.74, 0.86, 22.15], [0.02, 4.6, 22.51], [0.04, 2.82, 20.76]], "relaxed_positions_A": [[2.75, 6.22, 6.9], [2.73, 2.18, 7.64], [0.03, 7.41, 7.54], [1.26, 4.63, 7.98], [4.23, 4.62, 7.99], [0.03, 2.73, 9.32], [2.74, 6.8, 9.22], [0.02, 5.79, 10.61], [2.73, 3.8, 10.64], [4.09, 0.9, 10.42], [1.37, 0.89, 10.43], [2.71, 6.72, 11.99], [0.01, 2.89, 11.92], [2.71, 1.91, 13.26], [0.0, 0.0, 13.26], [1.35, 4.79, 13.26], [4.06, 4.79, 13.26], [5.41, 2.82, 14.62], [2.7, 6.74, 14.59], [5.41, 5.77, 15.9], [2.7, 3.81, 15.87], [4.17, 0.94, 16.18], [1.25, 0.94, 16.18], [2.71, 6.92, 17.25], [0.0, 2.88, 17.48], [2.71, 1.95, 18.75], [0.01, 7.08, 19.26], [1.46, 4.66, 18.49], [3.98, 4.66, 18.48], [2.71, 6.8, 19.78], [0.02, 2.17, 31.61], [2.73, 4.74, 30.29], [2.73, 0.85, 29.93], [0.02, 4.23, 30.17], [0.02, 6.63, 28.37], [0.02, 2.87, 27.98], [2.73, 0.75, 26.26], [2.73, 4.58, 26.26], [0.02, 0.75, 26.26], [0.02, 2.85, 24.45], [0.02, 6.65, 24.13], [2.73, 4.88, 22.13], [2.72, 0.8, 22.12], [0.02, 4.58, 22.67], [0.02, 2.83, 20.9]], "largest_force_eV_per_A": 0.074}, "notes_on_the_results": {"warnings": ["Ba₃SnO has few states at its Fermi level, which its faces, strain or doping can therefore move, and it's calculated without spin–orbit coupling. On this k-mesh its slab shows a gap of 0.16 eV, within which that level is unsure, and the standard errors allow half of it.", "In the joined cell, through much of the slab of Ba₃SnO, some distances between neighbours have changed by about 0.3 Å beyond any strain, so it may no longer have the structure that is named."]}, "run_times": ["structure search with the learned potential PET-MAD and D3 (45 atoms): 165 s on 16 vCPUs (AMD EPYC).", "r²SCAN+rVV10 relaxation of a slab in our DFT code, 5 runs (30 to 45 atoms): 81 to 343 s each on 16 vCPUs (AMD EPYC, Intel Xeon).", "r²SCAN+rVV10 single point of a slab in our DFT code, 3 runs (15 to 45 atoms): 126 to 1,877 s each on 16 vCPUs (AMD EPYC).", "r²SCAN+rVV10 single point of a slab in our DFT code, 4 runs (30 to 45 atoms): 115 to 345 s each on 16 vCPUs (AMD EPYC, Intel Xeon).", "r²SCAN+rVV10 relaxation of a slab in our DFT code (15 atoms): 35 s on 16 vCPUs (AMD EPYC).", "r²SCAN+rVV10 relaxation of a slab in our DFT code (45 atoms): 283 s on 16 vCPUs (AMD EPYC)."]}